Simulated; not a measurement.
{"material": "amorphous Zr₀.₆Nb₀.₄O₂.₂ on 4H-SiC", "family": "amorphous insulators on GaN and silicon carbide", "design": {"channel": "4H-SiC", "host": "Zr", "guest": "Nb", "share": 0.4, "nitrogen": 0}, "what": "one periodic stack of amorphous Zr₀.₆Nb₀.₄O₂.₂ and 4H-SiC(0001), with two interfaces", "formula": "Nb12Zr18C120H24O78Si120", "method": "Quenched from the melt with the learned potential PET-MAD, and partly relaxed in r²SCAN with the channel's inner planes held. The barriers use this stack's line-up, HSE06 edges for the channel, and dielectric-dependent PBE0 edges for the vibrating glass. The channel is two mirrored halves, whose backs are capped with hydrogen and face each other across a gap.", "check_against_measurements": {"summary": "Barriers for holes were compared with 18 photoemission values from three groups, mostly of simple oxides on GaN. A change of insulator within one group's values was 0.63 eV off, against 1.03 eV for predicting no change, but among the metal oxides alone it was hardly better than predicting no change. Barriers for electrons failed the same check (1.6 eV off, no better than no change), and oxynitrides, the interface's own dipole and the other properties are unchecked.", "properties": {"barrier for holes": {"bar": "missed, with an error in a change of 0.63 eV, where 0.5 was allowed and predicting no change gives 1.03", "least_change_taken_as_resolved": "0.65 eV"}}, "failed": {"barrier for electrons": "an error in a change of 1.63 eV, against a bar of 0.50 and 1.60 for predicting no change"}}, "known_limit": "Against 12 measured cases on GaN and SiC, ten of this method's conduction edges were within about 0.8 eV, as often high as low. MgO's was about 3 eV too low, and that of an oxide of Al and Ti 1.5 eV too high. So a change in the barrier for electrons between insulators was no better than predicting none.", "caveats": ["By our own rule, a cell is partly crystallised if its cations' strongest Bragg peak is over half a perfect crystal's. Glassy ones have 0.15 to 0.4 of it, and some lie between.", "The hybrid's gaps of these glasses can miss those of real films by about 2 eV either way. Silica's is 9.9 eV against a measured 8.9 (Afanas'ev and Stesmans, 2000), and MgO's barriers on GaN are 2.3 eV for holes and 0.1 for electrons, against a measured 1.2 and 2.8 (Supardan and colleagues, 2019)."], "quench_ps": 13.8, "partly_crystallised": false, "strongest_bragg_peak_of_the_cations": 0.241, "barriers_ev": {"electrons": 0.059, "holes": 2.06}, "r2scan_gap_at_one_k_point_ev": 2.094, "largest_force_left_ev_angstrom": 0.063, "structure_from_learned_potential": {"lattice_angstrom": [[9.228, 5.328, 0.0], [-9.228, 5.328, 0.0], [0.0, 0.0, 46.362]], "sites_fractional": [["Si", 0.9999, 0.504, 0.5908], ["Si", 0.1677, 0.8342, 0.5915], ["Si", 0.0036, 0.0018, 0.5908], ["Si", 0.1679, 0.3382, 0.5899], ["Si", 0.3376, 0.6723, 0.5912], ["Si", 0.3363, 0.172, 0.5922], ["Si", 0.4998, 0.5019, 0.5908], ["Si", 0.6679, 0.8343, 0.5906], ["Si", 0.5068, 0.0034, 0.5931], ["Si", 0.6713, 0.3346, 0.5897], ["Si", 0.8317, 0.6688, 0.591], ["Si", 0.8346, 0.1685, 0.5919], ["C", 0.1689, 0.6683, 0.5776], ["C", 0.337, 0.0037, 0.5797], ["C", 0.1693, 0.1698, 0.5776], ["C", 0.335, 0.5046, 0.5772], ["C", 0.5023, 0.8372, 0.5775], ["C", 0.5026, 0.3354, 0.5779], ["C", 0.6662, 0.6675, 0.5773], ["C", 0.8363, 0.0021, 0.5782], ["C", 0.6684, 0.1669, 0.5772], ["C", 0.8348, 0.5036, 0.5769], ["C", 0.001, 0.8342, 0.5778], ["C", 1.0, 0.3361, 0.578], ["Si", 0.1671, 0.6668, 0.5369], ["Si", 0.3344, 0.0009, 0.5377], ["Si", 0.1672, 0.167, 0.5368], ["Si", 0.3337, 0.5012, 0.5366], ["Si", 0.5002, 0.8342, 0.5369], ["Si", 0.5001, 0.3334, 0.5369], ["Si", 0.6664, 0.6666, 0.5367], ["Si", 0.8338, 0.0005, 0.5371], ["Si", 0.6666, 0.1661, 0.5368], ["Si", 0.8336, 0.5007, 0.5365], ["Si", 0.0, 0.8332, 0.5369], ["Si", 0.9996, 0.3338, 0.537], ["C", 0.1667, 0.5, 0.5233], ["C", 0.3333, 0.8333, 0.5233], ["C", 0.1667, 1.0, 0.5233], ["C", 0.3333, 0.3333, 0.5233], ["C", 0.5, 0.6667, 0.5233], ["C", 0.5, 0.1667, 0.5233], ["C", 0.6667, 0.5, 0.5233], ["C", 0.8333, 0.8333, 0.5233], ["C", 0.6667, 1.0, 0.5233], ["C", 0.8333, 0.3333, 0.5233], ["C", 0.0, 0.6667, 0.5233], ["C", 0.0, 0.1667, 0.5233], ["Si", 0.1667, 0.5, 0.4825], ["Si", 0.3333, 0.8333, 0.4825], ["Si", 0.1667, 1.0, 0.4825], ["Si", 0.3333, 0.3333, 0.4825], ["Si", 0.5, 0.6667, 0.4825], ["Si", 0.5, 0.1667, 0.4825], ["Si", 0.6667, 0.5, 0.4825], ["Si", 0.8333, 0.8333, 0.4825], ["Si", 0.6667, 1.0, 0.4825], ["Si", 0.8333, 0.3333, 0.4825], ["Si", 0.0, 0.6667, 0.4825], ["Si", 0.0, 0.1667, 0.4825], ["C", 0.1667, 0.6667, 0.4689], ["C", 0.3333, 0.0, 0.4689], ["C", 0.1667, 0.1667, 0.4689], ["C", 0.3333, 0.5, 0.4689], ["C", 0.5, 0.8333, 0.4689], ["C", 0.5, 0.3333, 0.4689], ["C", 0.6667, 0.6667, 0.4689], ["C", 0.8333, 0.0, 0.4689], ["C", 0.6667, 0.1667, 0.4689], ["C", 0.8333, 0.5, 0.4689], ["C", 0.0, 0.8333, 0.4689], ["C", 0.0, 0.3333, 0.4689], ["Si", 0.1667, 0.6667, 0.4282], ["Si", 0.3333, 0.0, 0.4282], ["Si", 0.1667, 0.1667, 0.4282], ["Si", 0.3333, 0.5, 0.4282], ["Si", 0.5, 0.8333, 0.4282], ["Si", 0.5, 0.3333, 0.4282], ["Si", 0.6667, 0.6667, 0.4282], ["Si", 0.8333, 0.0, 0.4282], ["Si", 0.6667, 0.1667, 0.4282], ["Si", 0.8333, 0.5, 0.4282], ["Si", 0.0, 0.8333, 0.4282], ["Si", 0.0, 0.3333, 0.4282], ["C", 1.0, 0.5, 0.4147], ["C", 0.1667, 0.8333, 0.4147], ["C", 0.0, 0.0, 0.4147], ["C", 0.1667, 0.3333, 0.4147], ["C", 0.3333, 0.6667, 0.4147], ["C", 0.3333, 0.1667, 0.4147], ["C", 0.5, 0.5, 0.4147], ["C", 0.6667, 0.8333, 0.4147], ["C", 0.5, 1.0, 0.4147], ["C", 0.6667, 0.3333, 0.4147], ["C", 0.8333, 0.6667, 0.4147], ["C", 0.8333, 0.1667, 0.4147], ["Si", 1.0, 0.5, 0.3739], ["Si", 0.1667, 0.8333, 0.3739], ["Si", 0.0, 0.0, 0.3739], ["Si", 0.1667, 0.3333, 0.3739], ["Si", 0.3333, 0.6667, 0.3739], ["Si", 0.3333, 0.1667, 0.3739], ["Si", 0.5, 0.5, 0.3739], ["Si", 0.6667, 0.8333, 0.3739], ["Si", 0.5, 1.0, 0.3739], ["Si", 0.6667, 0.3333, 0.3739], ["Si", 0.8333, 0.6667, 0.3739], ["Si", 0.8333, 0.1667, 0.3739], ["C", 0.1667, 0.6667, 0.3603], ["C", 0.3333, 0.0, 0.3603], ["C", 0.1667, 0.1667, 0.3603], ["C", 0.3333, 0.5, 0.3603], ["C", 0.5, 0.8333, 0.3603], ["C", 0.5, 0.3333, 0.3603], ["C", 0.6667, 0.6667, 0.3603], ["C", 0.8333, 0.0, 0.3603], ["C", 0.6667, 0.1667, 0.3603], ["C", 0.8333, 0.5, 0.3603], ["C", 0.0, 0.8333, 0.3603], ["C", 0.0, 0.3333, 0.3603], ["H", 0.1667, 0.6667, 0.3372], ["H", 0.3333, 0.0, 0.3372], ["H", 0.1667, 0.1667, 0.3372], ["H", 0.3333, 0.5, 0.3372], ["H", 0.5, 0.8333, 0.3372], ["H", 0.5, 0.3333, 0.3372], ["H", 0.6667, 0.6667, 0.3372], ["H", 0.8333, 0.0, 0.3372], ["H", 0.6667, 0.1667, 0.3372], ["H", 0.8333, 0.5, 0.3372], ["H", 0.0, 0.8333, 0.3372], ["H", 0.0, 0.3333, 0.3372], ["Si", 0.0027, 0.5016, 0.9995], ["Si", 0.1667, 0.8383, 0.0], ["Si", 0.9976, 0.003, 0.9989], ["Si", 0.1675, 0.3364, 0.9993], ["Si", 0.3324, 0.6713, 0.9991], ["Si", 0.3337, 0.1737, 0.9998], ["Si", 0.5023, 0.5038, 0.9997], ["Si", 0.6641, 0.8341, 0.002], ["Si", 0.5014, 0.0019, 0.0014], ["Si", 0.6676, 0.3328, 0.9985], ["Si", 0.8327, 0.6672, 0.0009], ["Si", 0.8298, 0.1645, 0.9997], ["C", 0.1663, 0.67, 0.0134], ["C", 0.3341, 0.0051, 0.0132], ["C", 0.1652, 0.1688, 0.013], ["C", 0.3342, 0.5037, 0.0127], ["C", 0.4973, 0.8338, 0.0143], ["C", 0.5028, 0.337, 0.0131], ["C", 0.6666, 0.6677, 0.0141], ["C", 0.8325, 0.0011, 0.0142], ["C", 0.6668, 0.1685, 0.0139], ["C", 0.8342, 0.4999, 0.0127], ["C", 0.9994, 0.8362, 0.0128], ["C", 0.9992, 0.3329, 0.0127], ["Si", 0.1666, 0.6672, 0.0541], ["Si", 0.3335, 0.0011, 0.0542], ["Si", 0.1662, 0.1671, 0.0539], ["Si", 0.3335, 0.5008, 0.0538], ["Si", 0.4991, 0.8331, 0.0547], ["Si", 0.5007, 0.3339, 0.0539], ["Si", 0.6664, 0.6664, 0.0546], ["Si", 0.8336, 0.0005, 0.0544], ["Si", 0.6668, 0.1672, 0.0543], ["Si", 0.8334, 0.4996, 0.0539], ["Si", 0.9999, 0.834, 0.054], ["Si", 0.9999, 0.333, 0.0538], ["C", 0.1667, 0.5, 0.0678], ["C", 0.3333, 0.8333, 0.0678], ["C", 0.1667, 1.0, 0.0678], ["C", 0.3333, 0.3333, 0.0678], ["C", 0.5, 0.6667, 0.0678], ["C", 0.5, 0.1667, 0.0678], ["C", 0.6667, 0.5, 0.0678], ["C", 0.8333, 0.8333, 0.0678], ["C", 0.6667, 1.0, 0.0678], ["C", 0.8333, 0.3333, 0.0678], ["C", 0.0, 0.6667, 0.0678], ["C", 0.0, 0.1667, 0.0678], ["Si", 0.1667, 0.5, 0.1086], ["Si", 0.3333, 0.8333, 0.1086], ["Si", 0.1667, 1.0, 0.1086], ["Si", 0.3333, 0.3333, 0.1086], ["Si", 0.5, 0.6667, 0.1086], ["Si", 0.5, 0.1667, 0.1086], ["Si", 0.6667, 0.5, 0.1086], ["Si", 0.8333, 0.8333, 0.1086], ["Si", 0.6667, 1.0, 0.1086], ["Si", 0.8333, 0.3333, 0.1086], ["Si", 0.0, 0.6667, 0.1086], ["Si", 0.0, 0.1667, 0.1086], ["C", 0.1667, 0.6667, 0.1222], ["C", 0.3333, 0.0, 0.1222], ["C", 0.1667, 0.1667, 0.1222], ["C", 0.3333, 0.5, 0.1222], ["C", 0.5, 0.8333, 0.1222], ["C", 0.5, 0.3333, 0.1222], ["C", 0.6667, 0.6667, 0.1222], ["C", 0.8333, 0.0, 0.1222], ["C", 0.6667, 0.1667, 0.1222], ["C", 0.8333, 0.5, 0.1222], ["C", 0.0, 0.8333, 0.1222], ["C", 0.0, 0.3333, 0.1222], ["Si", 0.1667, 0.6667, 0.1629], ["Si", 0.3333, 0.0, 0.1629], ["Si", 0.1667, 0.1667, 0.1629], ["Si", 0.3333, 0.5, 0.1629], ["Si", 0.5, 0.8333, 0.1629], ["Si", 0.5, 0.3333, 0.1629], ["Si", 0.6667, 0.6667, 0.1629], ["Si", 0.8333, 0.0, 0.1629], ["Si", 0.6667, 0.1667, 0.1629], ["Si", 0.8333, 0.5, 0.1629], ["Si", 0.0, 0.8333, 0.1629], ["Si", 0.0, 0.3333, 0.1629], ["C", 1.0, 0.5, 0.1764], ["C", 0.1667, 0.8333, 0.1764], ["C", 0.0, 0.0, 0.1764], ["C", 0.1667, 0.3333, 0.1764], ["C", 0.3333, 0.6667, 0.1764], ["C", 0.3333, 0.1667, 0.1764], ["C", 0.5, 0.5, 0.1764], ["C", 0.6667, 0.8333, 0.1764], ["C", 0.5, 1.0, 0.1764], ["C", 0.6667, 0.3333, 0.1764], ["C", 0.8333, 0.6667, 0.1764], ["C", 0.8333, 0.1667, 0.1764], ["Si", 1.0, 0.5, 0.2172], ["Si", 0.1667, 0.8333, 0.2172], ["Si", 0.0, 0.0, 0.2172], ["Si", 0.1667, 0.3333, 0.2172], ["Si", 0.3333, 0.6667, 0.2172], ["Si", 0.3333, 0.1667, 0.2172], ["Si", 0.5, 0.5, 0.2172], ["Si", 0.6667, 0.8333, 0.2172], ["Si", 0.5, 1.0, 0.2172], ["Si", 0.6667, 0.3333, 0.2172], ["Si", 0.8333, 0.6667, 0.2172], ["Si", 0.8333, 0.1667, 0.2172], ["C", 0.1667, 0.6667, 0.2308], ["C", 0.3333, 0.0, 0.2308], ["C", 0.1667, 0.1667, 0.2308], ["C", 0.3333, 0.5, 0.2308], ["C", 0.5, 0.8333, 0.2308], ["C", 0.5, 0.3333, 0.2308], ["C", 0.6667, 0.6667, 0.2308], ["C", 0.8333, 0.0, 0.2308], ["C", 0.6667, 0.1667, 0.2308], ["C", 0.8333, 0.5, 0.2308], ["C", 0.0, 0.8333, 0.2308], ["C", 0.0, 0.3333, 0.2308], ["H", 0.1667, 0.6667, 0.2539], ["H", 0.3333, 0.0, 0.2539], ["H", 0.1667, 0.1667, 0.2539], ["H", 0.3333, 0.5, 0.2539], ["H", 0.5, 0.8333, 0.2539], ["H", 0.5, 0.3333, 0.2539], ["H", 0.6667, 0.6667, 0.2539], ["H", 0.8333, 0.0, 0.2539], ["H", 0.6667, 0.1667, 0.2539], ["H", 0.8333, 0.5, 0.2539], ["H", 0.0, 0.8333, 0.2539], ["H", 0.0, 0.3333, 0.2539], ["Nb", 0.1774, 0.5815, 0.7557], ["O", 0.8193, 0.6604, 0.6263], ["O", 0.9898, 0.5025, 0.7365], ["O", 0.3385, 0.1947, 0.6281], ["O", 0.4389, 0.0426, 0.9154], ["Nb", 0.0296, 0.9998, 0.6666], ["O", 0.7265, 0.0483, 0.9138], ["O", 0.8221, 0.6596, 0.9656], ["O", 0.4829, 0.4877, 0.8084], ["Zr", 0.1813, 0.689, 0.6546], ["O", 0.3004, 0.2101, 0.9062], ["O", 0.642, 0.6224, 0.7359], ["O", 0.4248, 0.4352, 0.6821], ["O", 0.7866, 0.568, 0.7877], ["Zr", 0.4502, 0.2042, 0.7585], ["O", 0.5669, 0.2699, 0.7991], ["O", 0.482, 0.0515, 0.739], ["O", 0.1939, 0.4339, 0.7774], ["O", 0.9948, 0.7881, 0.7663], ["O", 0.8316, 0.9088, 0.6745], ["O", 0.737, 0.7664, 0.9176], ["O", 0.3457, 0.6894, 0.6273], ["O", 0.689, 0.3352, 0.6249], ["Zr", 0.6995, 0.1791, 0.6575], ["O", 0.2284, 0.778, 0.7331], ["O", 0.1828, 0.3526, 0.9635], ["O", 0.2053, 0.6803, 0.9149], ["O", 0.9942, 0.517, 0.6265], ["Zr", 0.4404, 0.5283, 0.7207], ["Nb", 0.2894, 0.4094, 0.8127], ["Zr", 0.5033, 0.0723, 0.8195], ["Zr", 0.3244, 0.8594, 0.9388], ["O", 0.5023, 0.9966, 0.9658], ["Zr", 0.7958, 0.5522, 0.7454], ["O", 0.1785, 0.8542, 0.9647], ["Zr", 0.2064, 0.0779, 0.8216], ["O", 0.997, 0.5784, 0.6802], ["O", 0.179, 0.3479, 0.6252], ["Nb", 0.7667, 0.992, 0.7767], ["O", 0.7714, 0.8302, 0.7876], ["Nb", 0.7091, 0.5954, 0.9317], ["O", 0.5291, 0.0072, 0.6287], ["Nb", 0.3191, 0.3402, 0.6495], ["O", 0.2311, 0.2645, 0.8407], ["O", 0.7074, 0.3506, 0.6776], ["Nb", 0.9216, 0.7838, 0.8064], ["O", 0.7684, 0.3741, 0.8441], ["Nb", 0.0341, 0.4214, 0.6973], ["O", 0.3421, 0.0315, 0.7944], ["Zr", 0.4568, 0.879, 0.7203], ["Zr", 0.6606, 0.4613, 0.8233], ["O", 0.2825, 0.4597, 0.9171], ["O", 0.6576, 0.0352, 0.802], ["O", 0.1124, 0.8992, 0.6817], ["O", 0.1539, 0.3858, 0.7238], ["Nb", 0.4746, 0.2487, 0.8854], ["Zr", 0.7699, 0.8272, 0.7146], ["O", 0.02, 0.5003, 0.9644], ["Zr", 0.1401, 0.2033, 0.7476], ["O", 0.5344, 0.4225, 0.9174], ["O", 0.5568, 0.737, 0.6942], ["Nb", 0.14, 0.5012, 0.9326], ["Zr", 0.6465, 0.1572, 0.9341], ["O", 0.374, 0.3467, 0.7426], ["O", 0.5364, 0.4023, 0.8617], ["O", 0.8842, 0.7163, 0.7135], ["O", 0.3247, 0.6832, 0.9636], ["O", 0.6692, 0.3203, 0.9633], ["O", 0.9835, 0.0063, 0.9638], ["O", 0.6643, 0.2812, 0.8978], ["O", 0.8123, 0.6689, 0.8372], ["O", 0.2625, 0.5565, 0.8301], ["O", 0.3327, 0.2003, 0.9648], ["O", 0.5088, 0.506, 0.9639], ["O", 0.2363, 0.0766, 0.7403], ["O", 0.6404, 0.3568, 0.7416], ["O", 0.3826, 0.8621, 0.838], ["O", 0.1627, 0.6614, 0.7895], ["O", 0.6088, 0.0048, 0.6834], ["O", 0.4783, 0.4873, 0.6259], ["O", 0.2362, 0.2134, 0.7878], ["Zr", 0.0985, 0.8706, 0.7287], ["O", 0.1667, 0.8227, 0.6263], ["O", 0.3766, 0.6629, 0.7407], ["Zr", 0.8247, 0.5124, 0.6517], ["O", 0.0659, 0.6071, 0.8596], ["O", 0.9804, 0.0024, 0.7245], ["O", 0.158, 0.1944, 0.6747], ["O", 0.3942, 0.1181, 0.8522], ["Nb", 0.3452, 0.3441, 0.9371], ["Zr", 0.805, 0.9609, 0.9401], ["O", 0.83, 0.1709, 0.6268], ["O", 0.9474, 0.1479, 0.7697], ["O", 0.8319, 0.5743, 0.907], ["Zr", 0.5325, 0.8268, 0.6565], ["O", 0.1877, 0.5036, 0.672], ["O", 0.8102, 0.1452, 0.9645], ["O", 0.9949, 0.9826, 0.8175], ["O", 0.9842, 0.3927, 0.9078], ["O", 0.111, 0.8308, 0.8236], ["O", 0.6568, 0.8325, 0.967], ["Nb", 0.2038, 0.7043, 0.8309], ["O", 0.6698, 0.9243, 0.7405], ["Zr", 0.881, 0.4601, 0.8794], ["O", 0.8947, 0.2526, 0.683], ["O", 0.6579, 0.8261, 0.6254], ["O", 0.3479, 0.8064, 0.68], ["O", 0.0169, 0.0002, 0.6261]]}, "structure_after_r2scan": {"lattice_angstrom": [[9.228, 5.328, 0.0], [-9.228, 5.328, 0.0], [0.0, 0.0, 46.362]], "sites_fractional": [["Si", 0.9991, 0.5025, 0.5914], ["Si", 0.1632, 0.8339, 0.5923], ["Si", 0.0007, 0.9996, 0.5892], ["Si", 0.1661, 0.3332, 0.5905], ["Si", 0.334, 0.6701, 0.5919], ["Si", 0.3358, 0.1675, 0.5906], ["Si", 0.4975, 0.4969, 0.5909], ["Si", 0.6671, 0.8318, 0.5909], ["Si", 0.5044, 0.9996, 0.593], ["Si", 0.6695, 0.3312, 0.5893], ["Si", 0.8298, 0.6651, 0.5913], ["Si", 0.8324, 0.166, 0.5917], ["C", 0.1669, 0.6686, 0.5785], ["C", 0.3343, 0.9987, 0.5794], ["C", 0.1686, 0.1678, 0.577], ["C", 0.3326, 0.502, 0.5781], ["C", 0.5005, 0.8335, 0.5779], ["C", 0.5018, 0.3329, 0.5773], ["C", 0.6643, 0.6642, 0.5778], ["C", 0.8335, 1.0, 0.5777], ["C", 0.6661, 0.1639, 0.577], ["C", 0.8338, 0.5009, 0.577], ["C", 0.998, 0.831, 0.5774], ["C", 0.9997, 0.3346, 0.5785], ["Si", 0.1667, 0.6671, 0.5372], ["Si", 0.3337, 0.9995, 0.5375], ["Si", 0.1672, 0.167, 0.5365], ["Si", 0.3333, 0.5008, 0.537], ["Si", 0.4999, 0.8335, 0.5371], ["Si", 0.5003, 0.3333, 0.5366], ["Si", 0.666, 0.6659, 0.5369], ["Si", 0.8329, 1.0, 0.5369], ["Si", 0.6662, 0.1654, 0.5367], ["Si", 0.8336, 0.5004, 0.5366], ["Si", 0.9995, 0.8322, 0.5368], ["Si", 0.9997, 0.3336, 0.5372], ["C", 0.1667, 0.5, 0.5233], ["C", 0.3333, 0.8333, 0.5233], ["C", 0.1667, 1.0, 0.5233], ["C", 0.3333, 0.3333, 0.5233], ["C", 0.5, 0.6667, 0.5233], ["C", 0.5, 0.1667, 0.5233], ["C", 0.6667, 0.5, 0.5233], ["C", 0.8333, 0.8333, 0.5233], ["C", 0.6667, 1.0, 0.5233], ["C", 0.8333, 0.3333, 0.5233], ["C", 0.0, 0.6667, 0.5233], ["C", 0.0, 0.1667, 0.5233], ["Si", 0.1667, 0.5, 0.4825], ["Si", 0.3333, 0.8333, 0.4825], ["Si", 0.1667, 1.0, 0.4825], ["Si", 0.3333, 0.3333, 0.4825], ["Si", 0.5, 0.6667, 0.4825], ["Si", 0.5, 0.1667, 0.4825], ["Si", 0.6667, 0.5, 0.4825], ["Si", 0.8333, 0.8333, 0.4825], ["Si", 0.6667, 1.0, 0.4825], ["Si", 0.8333, 0.3333, 0.4825], ["Si", 0.0, 0.6667, 0.4825], ["Si", 0.0, 0.1667, 0.4825], ["C", 0.1667, 0.6667, 0.4689], ["C", 0.3333, 0.0, 0.4689], ["C", 0.1667, 0.1667, 0.4689], ["C", 0.3333, 0.5, 0.4689], ["C", 0.5, 0.8333, 0.4689], ["C", 0.5, 0.3333, 0.4689], ["C", 0.6667, 0.6667, 0.4689], ["C", 0.8333, 0.0, 0.4689], ["C", 0.6667, 0.1667, 0.4689], ["C", 0.8333, 0.5, 0.4689], ["C", 0.0, 0.8333, 0.4689], ["C", 0.0, 0.3333, 0.4689], ["Si", 0.1667, 0.6667, 0.4282], ["Si", 0.3333, 0.0, 0.4282], ["Si", 0.1667, 0.1667, 0.4282], ["Si", 0.3333, 0.5, 0.4282], ["Si", 0.5, 0.8333, 0.4282], ["Si", 0.5, 0.3333, 0.4282], ["Si", 0.6667, 0.6667, 0.4282], ["Si", 0.8333, 0.0, 0.4282], ["Si", 0.6667, 0.1667, 0.4282], ["Si", 0.8333, 0.5, 0.4282], ["Si", 0.0, 0.8333, 0.4282], ["Si", 0.0, 0.3333, 0.4282], ["C", 1.0, 0.5, 0.4147], ["C", 0.1667, 0.8333, 0.4147], ["C", 0.0, 0.0, 0.4147], ["C", 0.1667, 0.3333, 0.4147], ["C", 0.3333, 0.6667, 0.4147], ["C", 0.3333, 0.1667, 0.4147], ["C", 0.5, 0.5, 0.4147], ["C", 0.6667, 0.8333, 0.4147], ["C", 0.5, 1.0, 0.4147], ["C", 0.6667, 0.3333, 0.4147], ["C", 0.8333, 0.6667, 0.4147], ["C", 0.8333, 0.1667, 0.4147], ["Si", 1.0, 0.5, 0.3739], ["Si", 0.1667, 0.8333, 0.3739], ["Si", 0.0, 0.0, 0.3739], ["Si", 0.1667, 0.3333, 0.3739], ["Si", 0.3333, 0.6667, 0.3739], ["Si", 0.3333, 0.1667, 0.3739], ["Si", 0.5, 0.5, 0.3739], ["Si", 0.6667, 0.8333, 0.3739], ["Si", 0.5, 1.0, 0.3739], ["Si", 0.6667, 0.3333, 0.3739], ["Si", 0.8333, 0.6667, 0.3739], ["Si", 0.8333, 0.1667, 0.3739], ["C", 0.1667, 0.6667, 0.3603], ["C", 0.3333, 0.0, 0.3603], ["C", 0.1667, 0.1667, 0.3603], ["C", 0.3333, 0.5, 0.3603], ["C", 0.5, 0.8333, 0.3603], ["C", 0.5, 0.3333, 0.3603], ["C", 0.6667, 0.6667, 0.3603], ["C", 0.8333, 0.0, 0.3603], ["C", 0.6667, 0.1667, 0.3603], ["C", 0.8333, 0.5, 0.3603], ["C", 0.0, 0.8333, 0.3603], ["C", 0.0, 0.3333, 0.3603], ["H", 0.1667, 0.6667, 0.3372], ["H", 0.3333, 0.0, 0.3372], ["H", 0.1667, 0.1667, 0.3372], ["H", 0.3333, 0.5, 0.3372], ["H", 0.5, 0.8333, 0.3372], ["H", 0.5, 0.3333, 0.3372], ["H", 0.6667, 0.6667, 0.3372], ["H", 0.8333, 0.0, 0.3372], ["H", 0.6667, 0.1667, 0.3372], ["H", 0.8333, 0.5, 0.3372], ["H", 0.0, 0.8333, 0.3372], ["H", 0.0, 0.3333, 0.3372], ["Si", 0.0026, 0.4995, 0.9998], ["Si", 0.1662, 0.8355, 0.0002], ["Si", 0.9968, 0.0002, 0.999], ["Si", 0.1672, 0.3342, 0.9994], ["Si", 0.3325, 0.6691, 0.9994], ["Si", 0.3328, 0.1709, 1.0], ["Si", 0.5021, 0.5011, 0.9996], ["Si", 0.6639, 0.8322, 0.0019], ["Si", 0.5007, 0.9997, 0.0015], ["Si", 0.6679, 0.331, 0.9987], ["Si", 0.8325, 0.6647, 0.0009], ["Si", 0.8298, 0.1621, 0.9997], ["C", 0.1663, 0.6681, 0.0135], ["C", 0.3335, 0.0029, 0.0132], ["C", 0.1645, 0.1666, 0.013], ["C", 0.3343, 0.5018, 0.0125], ["C", 0.4975, 0.8323, 0.0143], ["C", 0.5024, 0.3347, 0.013], ["C", 0.6663, 0.6657, 0.0139], ["C", 0.8321, 0.9989, 0.0142], ["C", 0.6666, 0.1664, 0.0138], ["C", 0.8344, 0.4983, 0.0128], ["C", 0.9991, 0.834, 0.0128], ["C", 0.999, 0.3309, 0.0127], ["Si", 0.1665, 0.6669, 0.0541], ["Si", 0.3334, 0.0008, 0.0542], ["Si", 0.1658, 0.1665, 0.0539], ["Si", 0.3336, 0.5005, 0.0538], ["Si", 0.4991, 0.8328, 0.0547], ["Si", 0.5007, 0.3336, 0.0539], ["Si", 0.6663, 0.666, 0.0545], ["Si", 0.8334, 0.0001, 0.0544], ["Si", 0.6667, 0.1668, 0.0543], ["Si", 0.8335, 0.4992, 0.0539], ["Si", 0.9998, 0.8335, 0.054], ["Si", 0.9997, 0.3324, 0.0539], ["C", 0.1667, 0.5, 0.0678], ["C", 0.3333, 0.8333, 0.0678], ["C", 0.1667, 1.0, 0.0678], ["C", 0.3333, 0.3333, 0.0678], ["C", 0.5, 0.6667, 0.0678], ["C", 0.5, 0.1667, 0.0678], ["C", 0.6667, 0.5, 0.0678], ["C", 0.8333, 0.8333, 0.0678], ["C", 0.6667, 1.0, 0.0678], ["C", 0.8333, 0.3333, 0.0678], ["C", 0.0, 0.6667, 0.0678], ["C", 0.0, 0.1667, 0.0678], ["Si", 0.1667, 0.5, 0.1086], ["Si", 0.3333, 0.8333, 0.1086], ["Si", 0.1667, 1.0, 0.1086], ["Si", 0.3333, 0.3333, 0.1086], ["Si", 0.5, 0.6667, 0.1086], ["Si", 0.5, 0.1667, 0.1086], ["Si", 0.6667, 0.5, 0.1086], ["Si", 0.8333, 0.8333, 0.1086], ["Si", 0.6667, 1.0, 0.1086], ["Si", 0.8333, 0.3333, 0.1086], ["Si", 0.0, 0.6667, 0.1086], ["Si", 0.0, 0.1667, 0.1086], ["C", 0.1667, 0.6667, 0.1222], ["C", 0.3333, 0.0, 0.1222], ["C", 0.1667, 0.1667, 0.1222], ["C", 0.3333, 0.5, 0.1222], ["C", 0.5, 0.8333, 0.1222], ["C", 0.5, 0.3333, 0.1222], ["C", 0.6667, 0.6667, 0.1222], ["C", 0.8333, 0.0, 0.1222], ["C", 0.6667, 0.1667, 0.1222], ["C", 0.8333, 0.5, 0.1222], ["C", 0.0, 0.8333, 0.1222], ["C", 0.0, 0.3333, 0.1222], ["Si", 0.1667, 0.6667, 0.1629], ["Si", 0.3333, 0.0, 0.1629], ["Si", 0.1667, 0.1667, 0.1629], ["Si", 0.3333, 0.5, 0.1629], ["Si", 0.5, 0.8333, 0.1629], ["Si", 0.5, 0.3333, 0.1629], ["Si", 0.6667, 0.6667, 0.1629], ["Si", 0.8333, 0.0, 0.1629], ["Si", 0.6667, 0.1667, 0.1629], ["Si", 0.8333, 0.5, 0.1629], ["Si", 0.0, 0.8333, 0.1629], ["Si", 0.0, 0.3333, 0.1629], ["C", 1.0, 0.5, 0.1764], ["C", 0.1667, 0.8333, 0.1764], ["C", 0.0, 0.0, 0.1764], ["C", 0.1667, 0.3333, 0.1764], ["C", 0.3333, 0.6667, 0.1764], ["C", 0.3333, 0.1667, 0.1764], ["C", 0.5, 0.5, 0.1764], ["C", 0.6667, 0.8333, 0.1764], ["C", 0.5, 1.0, 0.1764], ["C", 0.6667, 0.3333, 0.1764], ["C", 0.8333, 0.6667, 0.1764], ["C", 0.8333, 0.1667, 0.1764], ["Si", 1.0, 0.5, 0.2172], ["Si", 0.1667, 0.8333, 0.2172], ["Si", 0.0, 0.0, 0.2172], ["Si", 0.1667, 0.3333, 0.2172], ["Si", 0.3333, 0.6667, 0.2172], ["Si", 0.3333, 0.1667, 0.2172], ["Si", 0.5, 0.5, 0.2172], ["Si", 0.6667, 0.8333, 0.2172], ["Si", 0.5, 1.0, 0.2172], ["Si", 0.6667, 0.3333, 0.2172], ["Si", 0.8333, 0.6667, 0.2172], ["Si", 0.8333, 0.1667, 0.2172], ["C", 0.1667, 0.6667, 0.2308], ["C", 0.3333, 0.0, 0.2308], ["C", 0.1667, 0.1667, 0.2308], ["C", 0.3333, 0.5, 0.2308], ["C", 0.5, 0.8333, 0.2308], ["C", 0.5, 0.3333, 0.2308], ["C", 0.6667, 0.6667, 0.2308], ["C", 0.8333, 0.0, 0.2308], ["C", 0.6667, 0.1667, 0.2308], ["C", 0.8333, 0.5, 0.2308], ["C", 0.0, 0.8333, 0.2308], ["C", 0.0, 0.3333, 0.2308], ["H", 0.1667, 0.6667, 0.2539], ["H", 0.3333, 0.0, 0.2539], ["H", 0.1667, 0.1667, 0.2539], ["H", 0.3333, 0.5, 0.2539], ["H", 0.5, 0.8333, 0.2539], ["H", 0.5, 0.3333, 0.2539], ["H", 0.6667, 0.6667, 0.2539], ["H", 0.8333, 0.0, 0.2539], ["H", 0.6667, 0.1667, 0.2539], ["H", 0.8333, 0.5, 0.2539], ["H", 0.0, 0.8333, 0.2539], ["H", 0.0, 0.3333, 0.2539], ["Nb", 0.1773, 0.5486, 0.7556], ["O", 0.8205, 0.6543, 0.6267], ["O", 0.9866, 0.4793, 0.7374], ["O", 0.3411, 0.1786, 0.6264], ["O", 0.4389, 0.0397, 0.9153], ["Nb", 0.0697, 0.9521, 0.6589], ["O", 0.7199, 0.0337, 0.9145], ["O", 0.8222, 0.6544, 0.9656], ["O", 0.4866, 0.4619, 0.8097], ["Zr", 0.1715, 0.6864, 0.6583], ["O", 0.2992, 0.2012, 0.906], ["O", 0.6526, 0.6038, 0.7352], ["O", 0.4075, 0.4136, 0.682], ["O", 0.7839, 0.5409, 0.7883], ["Zr", 0.4464, 0.18, 0.7593], ["O", 0.566, 0.2386, 0.7999], ["O", 0.4745, 0.0263, 0.7385], ["O", 0.2038, 0.4027, 0.7771], ["O", 0.0023, 0.7534, 0.7681], ["O", 0.8915, 0.8817, 0.6757], ["O", 0.7319, 0.7482, 0.9177], ["O", 0.3352, 0.6871, 0.6279], ["O", 0.6853, 0.3282, 0.6245], ["Zr", 0.6907, 0.1609, 0.6571], ["O", 0.2313, 0.7477, 0.7357], ["O", 0.1821, 0.348, 0.9635], ["O", 0.2027, 0.6722, 0.9154], ["O", 0.9957, 0.5195, 0.627], ["Zr", 0.451, 0.5086, 0.721], ["Nb", 0.2937, 0.3791, 0.8137], ["Zr", 0.5068, 0.0388, 0.8198], ["Zr", 0.323, 0.8523, 0.9391], ["O", 0.5005, 0.9936, 0.9658], ["Zr", 0.7999, 0.5276, 0.7462], ["O", 0.1781, 0.8476, 0.9647], ["Zr", 0.2124, 0.0469, 0.8225], ["O", 0.9809, 0.5535, 0.6812], ["O", 0.1762, 0.3314, 0.6262], ["Nb", 0.7775, 0.9685, 0.7757], ["O", 0.7805, 0.8075, 0.7884], ["Nb", 0.7094, 0.5796, 0.932], ["O", 0.5226, 0.9989, 0.6287], ["Nb", 0.3165, 0.3181, 0.6486], ["O", 0.2342, 0.232, 0.8411], ["O", 0.6954, 0.3314, 0.6771], ["Nb", 0.9229, 0.7524, 0.8071], ["O", 0.7746, 0.3473, 0.8447], ["Nb", 0.0237, 0.3996, 0.6975], ["O", 0.3455, 0.9994, 0.7947], ["Zr", 0.4635, 0.8575, 0.7212], ["Zr", 0.6626, 0.4281, 0.8243], ["O", 0.2879, 0.4568, 0.9174], ["O", 0.6553, 0.9999, 0.7996], ["O", 0.1375, 0.8482, 0.683], ["O", 0.1378, 0.3567, 0.7247], ["Nb", 0.4689, 0.2187, 0.887], ["Zr", 0.7847, 0.8105, 0.7141], ["O", 0.0215, 0.4977, 0.9646], ["Zr", 0.1375, 0.184, 0.7503], ["O", 0.5355, 0.4049, 0.9177], ["O", 0.5728, 0.7206, 0.6925], ["Nb", 0.143, 0.4954, 0.9338], ["Zr", 0.6526, 0.1515, 0.9357], ["O", 0.3742, 0.3252, 0.7422], ["O", 0.5374, 0.3693, 0.8616], ["O", 0.8972, 0.6996, 0.7158], ["O", 0.3252, 0.6798, 0.9638], ["O", 0.6722, 0.3198, 0.9634], ["O", 0.9812, 0.9998, 0.9639], ["O", 0.6674, 0.2669, 0.8987], ["O", 0.8189, 0.6366, 0.8382], ["O", 0.2596, 0.5215, 0.8304], ["O", 0.3316, 0.1943, 0.9648], ["O", 0.5085, 0.4995, 0.9635], ["O", 0.2299, 0.0539, 0.7402], ["O", 0.6381, 0.3336, 0.7429], ["O", 0.3842, 0.8287, 0.8375], ["O", 0.1562, 0.6167, 0.7901], ["O", 0.6086, 0.9834, 0.6829], ["O", 0.4749, 0.4728, 0.6262], ["O", 0.2493, 0.1869, 0.7884], ["Zr", 0.1068, 0.8435, 0.7311], ["O", 0.1518, 0.8327, 0.6284], ["O", 0.3788, 0.634, 0.7403], ["Zr", 0.8155, 0.4975, 0.6516], ["O", 0.07, 0.5816, 0.8607], ["O", 0.9594, 0.9728, 0.7343], ["O", 0.1778, 0.1401, 0.6724], ["O", 0.3956, 0.0853, 0.8531], ["Nb", 0.3472, 0.3379, 0.9371], ["Zr", 0.8036, 0.9468, 0.9395], ["O", 0.826, 0.1668, 0.6265], ["O", 0.9537, 0.138, 0.7747], ["O", 0.8343, 0.5599, 0.9075], ["Zr", 0.5252, 0.8048, 0.6565], ["O", 0.1775, 0.4941, 0.673], ["O", 0.8114, 0.1412, 0.9644], ["O", 0.002, 0.9522, 0.8187], ["O", 0.9858, 0.3788, 0.9096], ["O", 0.1138, 0.7965, 0.8234], ["O", 0.6554, 0.8293, 0.9669], ["Nb", 0.2038, 0.6709, 0.8316], ["O", 0.6699, 0.9002, 0.7401], ["Zr", 0.8801, 0.4395, 0.8807], ["O", 0.8869, 0.2325, 0.6824], ["O", 0.6605, 0.8235, 0.6259], ["O", 0.3497, 0.7802, 0.6821], ["O", 0.0124, 0.9981, 0.6239]]}, "definitions": "The barrier for holes is the channel's valence edge less the insulator's, and that for electrons is the insulator's conduction edge less the channel's. By our own rule, the glass's valence edge passes over one filled level for every 20 anions, which in oxides usually puts it 0.2 to 0.7 eV under the highest, and with nitrogen can put it further. Its conduction edge passes over up to as many empty levels that are spread over fewer than ten atoms.", "run_times": ["r²SCAN and HSE06 on the channel's crystal (8 atoms): 8 s on 16 vCPUs (Intel Xeon).", "melt, quench and vibrations of the glass with PET-MAD, 6 runs (96 atoms): 1,374 to 2,342 s each on 4 vCPUs (AMD EPYC).", "r²SCAN relaxation of the glass in the DFT code, 6 runs (96 atoms): 196 to 757 s each on 16 vCPUs (Intel Xeon).", "levels of the glass in the DFT code, once with HSE06 and twice with dielectric-dependent PBE0, 6 runs (96 atoms): 239 to 352 s each on 16 vCPUs (AMD EPYC, Intel Xeon).", "melt and quench of the insulator on the channel with PET-MAD, 10 runs (276 atoms): 1,049 to 2,522 s each on 16 vCPUs (AMD EPYC, Intel Xeon).", "r²SCAN relaxation of the stack in the DFT code, 10 runs (372 atoms): 208 to 604 s each on 16 vCPUs (Intel Xeon)."]}